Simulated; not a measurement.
{"step": "Si–Si + H₂O → Si–OH + H–Si", "site": "a vacancy of O", "place": "5.0 Å into the amorphous SiO₂ from interface 1, orthorhombic Hf₀.₅Zr₀.₅O₂(100) under amorphous SiO₂", "stack": "orthorhombic Hf₀.₅Zr₀.₅O₂(100) on amorphous SiO₂", "series": ["the reactions of one O vacancy (at O149, a vacancy of O) in a stack of orthorhombic Hf₀.₅Zr₀.₅O₂(100) on amorphous SiO₂, by the reagent", "the step Si–Si + H₂O → Si–OH + H–Si, at the O vacancy of amorphous SiO₂ in a stack of orthorhombic Hf₀.₅Zr₀.₅O₂(100) on amorphous SiO₂, by its depth at interface 1, orthorhombic Hf₀.₅Zr₀.₅O₂(100) under amorphous SiO₂", "Si–Si + H₂O → Si–OH + H–Si, at the vacancy that O149 leaves in a stack of orthorhombic HfO₂(100) on amorphous SiO₂, and in stacks of the same bonding, by the share of Zr among Hf and Zr"], "model": "The clean cell has 261 atoms and is 11.3 × 11.3 Å in the plane. It repeats 13 Å of orthorhombic Hf₀.₅Zr₀.₅O₂ and 13 Å of amorphous SiO₂, with no vacuum. The periodic stack has 13 Å of orthorhombic Hf₀.₅Zr₀.₅O₂(100), at its own lattice, and 13 Å of amorphous SiO₂, with two abrupt interfaces and no hydrogen. The crystal's longest axis is normal to the interfaces, so it is polarised along them, and not across them. The glass was melted and quenched between the crystal's faces, with springs to keep the crystal whole, on the learned potential NEP89, and then annealed on the learned potential PET-MAD, while a restraint kept the layers from polarising along the normal. This one was chosen from 8 that r²SCAN relaxed, by their energies, gaps, built-in fields and odd coordinations. It was made with Hf, of which Zr then replaced half, in an ordered pattern. r²SCAN aged it by keeping whichever of 252 local disturbances lowered it, and relaxed its atoms and its period. It is one model of many possible local structures.", "method": "Plane-wave PAW DFT in our DFT code, with waves that fade out about a cutoff of 510 eV and end at 561, the one k-point (¼, ¼, ¼) and 0.01 eV of Gaussian smearing. A model of springs sketched routes for this step, with its possible partners and the sides from which they meet. A learned potential followed those, and proposed 3 routes. The meta-GGA r²SCAN took a single point at each one's top, and relaxed the ends of each, with all atoms free in a fixed lattice. It ran a climbing-image nudged elastic band of five inner images on 3 of them, and the one with about the lowest top is given, with a preference for the named bonds and for low ends. The screened hybrid HSE06 then relaxed that route's ends and band again. The values in the double range-separated hybrid HISS are single points on HSE06's structures. The values in r²SCAN+rVV10 and the GGA RPBE are single points on r²SCAN's structures. The periodic images of each stage's fitted dipole are removed by this study's own model of layered dielectrics. Every functional's start, top and end were solved with a search for lower electronic states. This is one step at one site of one model, and another mechanism can be lower. The energies have no vibrations, tunnelling or temperature.", "known_errors": "Against 10 measured activation energies of H₂'s reaction with dangling bonds and of the H's loss, with zero-point terms, HSE06 was 0.35 eV off on average (16% of their size). That missed our marks, but beat predicting no change between like cases. The others' mean misses were: HISS 0.36 eV (17%), r²SCAN 0.39 eV (18%). At the Si and Ge of a channel, its barriers counted from H₂ in the gas were on average 0.33 eV too low (21%), and its energies to free an H atom 0.48 eV too high (18%). Some of the measured barriers count from H₂ dissolved in the oxide, which could move that first error by 0.1 eV (6%) either way. Those are all in Si, SiGe, SiC or SiO₂, and no other material's, passivant's or step's energy was checked. In 162 cases drawn at random, a wider search from another seed found a top over 0.1 eV lower in r²SCAN for 11, by up to 1.05 eV (65% of its barrier). In 124 cases, VASP's r²SCAN barrier on the same structures differed by 0.01 eV on average (0.9%). A site alone was relaxed once from the clean stack's structure, with no search for lower forms. ", "notes": ["In HSE06 and r²SCAN an atom over 5 Å away moves by over 0.4 Å between the ends, so the energies may include a change in the stack itself.", "In r²SCAN another route's end, with the products placed otherwise, lies 0.10 eV under this one's, so the barrier from there is that much higher.", "HSE06's start relaxed to another structure than r²SCAN's, with an atom over 0.7 Å away, so their reaction energies and the barriers from there can't be compared."], "conventions": "The reaction energy is the end's less the start's. Each is this route's own local minimum, with the reactants or the products side by side, and their lowest form can lie well under it. Atoms keep their numbers in the clean stack, but for added ones and the site's own H, which follow those, and z runs across the layers. Each near atom is given in one periodic image, so a bond may cross the cell's edge. An IAO charge is an atom's charge in our DFT code's intrinsic atomic orbitals.", "bonds_in_HSE06": {"broken": ["Si182–Si185", "O262–H264"], "formed": ["Si182–H264", "Si185–O262"]}, "barrier_eV": {"HSE06": 1.4, "HISS": 1.57, "r²SCAN": 1.26, "r²SCAN+rVV10": 1.22, "RPBE": 1.26}, "reverse_barrier_eV": {"HSE06": 2.41, "HISS": 2.67, "r²SCAN": 2.55, "r²SCAN+rVV10": 2.52, "RPBE": 2.3}, "reaction_energy_eV": {"HSE06": -1.0, "HISS": -1.1, "r²SCAN": -1.28, "r²SCAN+rVV10": -1.3, "RPBE": -1.04}, "eV over the neutral site alone and H₂O in the gas": {"start": {"HSE06": -0.23, "HISS": -0.27, "r²SCAN": -0.38, "r²SCAN+rVV10": -0.57, "RPBE": 0.07}, "top": {"HSE06": 1.18, "HISS": 1.3, "r²SCAN": 0.89, "r²SCAN+rVV10": 0.66, "RPBE": 1.33}, "end": {"HSE06": -1.23, "HISS": -1.37, "r²SCAN": -1.66, "r²SCAN+rVV10": -1.87, "RPBE": -0.96}}, "agreement_of_the_functionals": "The hybrids' path and the others' join different structures, so their values can't be compared.", "paths": {"HSE06": {"distance_along_it_angstrom": [0.0, 1.85, 3.68, 5.4, 7.11, 8.75, 10.28], "uncorrected_energy_eV": [0.0, 0.04, 0.2, 0.66, 1.41, -0.97, -1.0], "lengths_angstrom": {"Si182–Si185": [2.38, 2.38, 2.4, 2.45, 2.96, 3.72, 3.83], "Si182–H264": [4.97, 3.99, 3.3, 3.04, 2.22, 1.45, 1.45], "Si185–O262": [4.83, 3.8, 3.32, 2.43, 1.79, 1.62, 1.61], "O262–H264": [0.96, 0.96, 0.96, 0.96, 1.0, 1.98, 2.19]}}, "r²SCAN": {"distance_along_it_angstrom": [0.0, 1.32, 2.72, 4.31, 5.72, 7.23, 8.96], "uncorrected_energy_eV": [0.0, 0.07, 0.21, 0.69, 1.27, -1.16, -1.28], "lengths_angstrom": {"Si182–Si185": [2.39, 2.4, 2.41, 2.48, 2.95, 3.66, 3.84], "Si182–H264": [4.26, 3.58, 3.21, 2.95, 2.24, 1.44, 1.45], "Si185–O262": [3.99, 3.54, 3.17, 2.26, 1.8, 1.62, 1.61], "O262–H264": [0.96, 0.96, 0.97, 0.97, 1.01, 1.94, 2.22]}}}, "hydrogen's_vibrations_in_r²SCAN": {"moving_atoms_with_all_others_held": ["H264"], "harmonic_modes_per_cm": {"start": [424, 1139, 3695], "top": [598, 737, 2855], "end": [846, 945, 2366]}, "note": "The top's unstable mode needs atoms that are held here, so it isn't among these, and the top's zero-point term keeps a mode too many.", "zero_point_energy_to_add_eV": {"barrier": {"H": -0.066, "D": -0.047}, "reverse_barrier": {"H": 0.002, "D": 0.001}, "reaction_energy": {"H": -0.068, "D": -0.048}}}, "rates": {"about": "Estimates as (kT/h) exp(−barrier/kT), with any zero-point term above, and with no entropy or tunnelling. They are for atoms that already lie as at that end, so the supply of a reactant isn't in them. A barrier under 0.15 eV has none, nor has a path with no top between its ends, or an end that is held or that lies over a dip. The isotope ratio is from the harmonic partition functions of the modes above. An error of 0.1 eV is a factor of 18 at 125 °C, and of 6 at 400 °C.", "forward at 125 °C": {"log10_per_second": {"HSE06": -4.0, "HISS": -6.1, "r²SCAN": -2.2, "r²SCAN+rVV10": -1.7, "RPBE": -2.2}, "rate_over_that_with_D_for_every_moving_H": 1.7}, "forward at 400 °C": {"log10_per_second": {"HSE06": 3.2, "HISS": 1.9, "r²SCAN": 4.2, "r²SCAN+rVV10": 4.5, "RPBE": 4.2}, "rate_over_that_with_D_for_every_moving_H": 1.4}, "reverse at 125 °C": {"log10_per_second": {"HSE06": -17.6, "HISS": -20.9, "r²SCAN": -19.4, "r²SCAN+rVV10": -19.0, "RPBE": -16.2}, "rate_over_that_with_D_for_every_moving_H": 0.9}, "reverse at 400 °C": {"log10_per_second": {"HSE06": -4.9, "HISS": -6.9, "r²SCAN": -6.0, "r²SCAN+rVV10": -5.7, "RPBE": -4.1}, "rate_over_that_with_D_for_every_moving_H": 0.9}}, "electrons_in_HSE06": {"gap of orthorhombic Hf₀.₅Zr₀.₅O₂, eV": 5.57, "start": {"iao_charges": {"O262": -0.82, "H263": 0.39, "H264": 0.39, "Si182": 1.38, "Si185": 1.39}, "localised orbitals over the valence edge of orthorhombic Hf₀.₅Zr₀.₅O₂": [{"eV": 0.39, "spin": "both", "filling": 1.0, "largest_shares": {"O262": 0.67}}, {"eV": 0.7, "spin": "both", "filling": 1.0, "largest_shares": {"Si182": 0.25, "Si185": 0.24, "O209": 0.11, "O210": 0.09}}]}, "top": {"iao_charges": {"O262": -0.68, "H263": 0.42, "H264": 0.35, "Si182": 1.06, "Si185": 1.69}, "localised orbitals over the valence edge of orthorhombic Hf₀.₅Zr₀.₅O₂": [{"eV": 2.62, "spin": "both", "filling": 1.0, "largest_shares": {"Si182": 0.34, "H264": 0.18, "O148": 0.07, "O210": 0.07}}]}, "end": {"iao_charges": {"O262": -0.85, "H263": 0.42, "H264": -0.19, "Si182": 1.57, "Si185": 1.83}, "localised orbitals over the valence edge of orthorhombic Hf₀.₅Zr₀.₅O₂": [{"eV": 0.09, "spin": "both", "filling": 1.0, "largest_shares": {"H264": 0.27, "O262": 0.27, "O148": 0.1, "O211": 0.09}}]}}, "ends_in_HSE06": {"start": [{"atom": "O262", "bonds_angstrom": {"H264": 0.962, "H263": 0.962}, "bond_angles_degrees": [103.3]}, {"atom": "H263", "bonds_angstrom": {"O262": 0.962}}, {"atom": "H264", "bonds_angstrom": {"O262": 0.962}}, {"atom": "Si182", "bonds_angstrom": {"O211": 1.602, "O148": 1.611, "O210": 1.631, "Si185": 2.38}, "bond_angles_degrees": [92.0, 104.5, 107.1, 108.2, 114.6, 126.7]}, {"atom": "Si185", "bonds_angstrom": {"O224": 1.613, "O209": 1.638, "O194": 1.647, "Si182": 2.38}, "bond_angles_degrees": [92.6, 105.0, 109.6, 110.0, 111.2, 125.4]}], "end": [{"atom": "O262", "bonds_angstrom": {"H263": 0.956, "Si185": 1.612}, "bond_angles_degrees": [121.2]}, {"atom": "H263", "bonds_angstrom": {"O262": 0.956}}, {"atom": "H264", "bonds_angstrom": {"Si182": 1.45}}, {"atom": "Si182", "bonds_angstrom": {"H264": 1.45, "O210": 1.605, "O211": 1.614, "O148": 1.629}, "bond_angles_degrees": [103.3, 103.5, 108.1, 109.1, 114.6, 118.7]}, {"atom": "Si185", "bonds_angstrom": {"O224": 1.606, "O262": 1.612, "O209": 1.616, "O194": 1.632}, "bond_angles_degrees": [104.5, 106.7, 107.7, 110.8, 111.1, 116.0]}]}, "near_atoms_in_HSE06_angstrom": {"start": {"H264": [0.82, 0.54, 2.75], "O262": [0.54, -0.3, 3.14], "H263": [1.37, -0.71, 3.38], "Si182": [-0.41, -1.16, -1.76], "Si185": [1.5, 0.24, -1.57], "O217": [-1.93, 1.58, 0.85], "O226": [-0.68, 2.05, -1.45], "O148": [-0.79, -2.41, -0.81], "O211": [-1.77, -0.4, -2.13], "O194": [1.41, 1.51, -2.62], "O209": [2.47, -0.86, -2.31], "Si155": [-2.0, 2.34, -0.58], "O224": [2.18, 0.71, -0.18], "O140": [-2.39, -0.34, 2.56], "O221": [-1.3, -2.64, 1.67], "Si173": [-0.8, -3.46, 0.4], "O228": [0.66, -4.01, 0.69], "O146": [2.03, 2.0, 2.1], "O210": [0.14, -1.84, -3.13], "Si157": [-2.89, 1.09, 2.06], "Si181": [0.02, 2.28, -2.89], "Si184": [-2.16, -1.91, 2.79], "Si172": [-3.25, 0.09, -1.81], "O206": [-3.78, -0.75, -0.54], "Si156": [2.88, 1.82, 0.73], "Si162": [1.72, -1.7, -3.47], "O258": [-1.36, -2.12, 4.18], "O254": [1.76, -0.77, -4.78], "Si163": [2.36, 3.17, 3.19], "O245": [3.31, -1.39, 3.51], "O212": [1.03, 3.34, 4.07], "Si160": [3.63, -2.87, 2.92], "O150": [1.34, 1.36, 5.91], "Si151": [4.43, -0.63, 4.48]}, "top, those over 0.1 Å from the start": {"H264": [0.0, 0.0, 0.0], "O262": [0.9, 0.39, 0.23], "H263": [1.08, 0.97, 1.01], "Si182": [-0.68, -1.18, -1.76], "Si185": [1.75, 0.44, -1.34], "O217": [-1.92, 1.6, 0.74], "O226": [-0.84, 2.11, -1.55], "O148": [-1.35, -2.54, -1.04], "O211": [-1.97, -0.4, -2.39], "O194": [1.38, 1.57, -2.45], "O209": [2.33, -0.87, -2.09], "Si155": [-2.13, 2.37, -0.66], "O224": [3.05, 1.07, -0.56], "O140": [-1.95, -0.16, 2.63], "O221": [-1.38, -2.56, 1.59], "Si173": [-0.92, -3.36, 0.27], "O228": [0.67, -3.45, 0.39], "O146": [2.27, 2.07, 1.85], "Si157": [-2.72, 1.14, 2.07], "Si184": [-2.08, -1.77, 2.77], "Si172": [-3.4, 0.13, -1.92], "O206": [-3.88, -0.69, -0.61], "Si156": [3.39, 2.09, 0.61], "Si162": [1.63, -1.65, -3.34], "O254": [1.8, -0.71, -4.66], "Si163": [2.47, 3.09, 3.14], "O212": [1.1, 3.15, 3.99]}, "end, those over 0.1 Å from the start": {"H264": [-0.79, -0.71, -0.36], "O262": [1.18, 0.24, -0.35], "H263": [0.59, 0.86, 0.06], "Si182": [-0.97, -1.45, -1.59], "Si185": [2.19, 0.71, -1.52], "O217": [-1.88, 1.57, 0.68], "O226": [-0.69, 1.98, -1.57], "O148": [-1.45, -2.92, -1.08], "O211": [-2.06, -0.67, -2.49], "O194": [1.57, 1.73, -2.63], "O209": [2.65, -0.63, -2.3], "Si155": [-2.04, 2.26, -0.76], "O224": [3.42, 1.38, -0.74], "O140": [-1.87, -0.2, 2.56], "O221": [-1.52, -2.7, 1.57], "Si173": [-0.95, -3.56, 0.33], "O228": [0.63, -3.46, 0.46], "O146": [2.39, 2.18, 1.77], "O210": [0.27, -1.62, -2.59], "Si157": [-2.65, 1.11, 2.02], "Si184": [-2.08, -1.79, 2.75], "Si172": [-3.42, 0.03, -2.0], "O206": [-3.9, -0.72, -0.65], "Si156": [3.56, 2.23, 0.61], "Si162": [1.72, -1.53, -3.26], "O254": [1.6, -0.75, -4.69], "Si163": [2.53, 3.13, 3.11], "O245": [3.34, -1.31, 3.59], "O212": [1.15, 3.16, 3.97], "Si160": [3.64, -2.77, 2.95]}}, "other_routes_in_r²SCAN": ["Its top lies 0.05 eV over the given one's.", "Its top lies 0.05 eV over the given one's."], "run_times": ["r²SCAN relaxation in our DFT code (261 atoms): 148 s on 16 vCPUs (AMD EPYC).", "r²SCAN single point with a search for lower states in our DFT code, 2 runs (260 to 261 atoms): 239 to 686 s each on 16 vCPUs (AMD EPYC, AMD EPYC 9755).", "sketches of the reaction's routes from a model of springs: 5 s on 2 vCPUs (AMD EPYC).", "searches for saddles and their ends with a learned potential, and not DFT (263 atoms): 83 s on one shared H100.", "r²SCAN single point in our DFT code, 3 runs (263 atoms): 80 to 96 s each on 16 vCPUs (AMD EPYC, Intel Xeon).", "r²SCAN relaxation of a reaction's end in our DFT code, 7 runs (260 to 263 atoms): 161 to 1,642 s each on 16 vCPUs (AMD EPYC, Intel Xeon, Intel Xeon Platinum 8488C).", "r²SCAN elastic band in our DFT code, 3 runs (263 atoms): 1,916 to 4,055 s each on 16 vCPUs (AMD EPYC, Intel Xeon).", "r²SCAN single point with a search for lower states in our DFT code, 3 runs (263 atoms): 19 to 30 s each on one H100.", "HSE06 relaxation in our DFT code (261 atoms): 552 s on 16 vCPUs (AMD EPYC).", "HSE06 single point with a search for lower states in our DFT code (261 atoms): 51 s on one H200.", "HSE06 relaxation of a reaction's end in our DFT code, 3 runs (260 to 263 atoms): 20 to 43 s each on one H100.", "HSE06 elastic band in our DFT code (263 atoms): 184 s on one H100.", "HSE06 single point with a search for lower states in our DFT code, 4 runs (260 to 263 atoms): 56 to 60 s each on one H100.", "HISS single point with a search for lower states in our DFT code, 5 runs (260 to 263 atoms): 73 to 87 s each on one H100.", "RPBE single point with a search for lower states in our DFT code, 3 runs (263 atoms): 12 to 13 s each on one H100.", "RPBE single point with a search for lower states in our DFT code, 2 runs (260 to 261 atoms): 141 to 481 s each on 16 vCPUs (AMD EPYC, Intel Xeon).", "r²SCAN+rVV10 single point with a search for lower states in our DFT code, 3 runs (263 atoms): 13 to 31 s each on one H100.", "r²SCAN+rVV10 single point with a search for lower states in our DFT code, 2 runs (260 to 261 atoms): 335 to 356 s each on 16 vCPUs (Intel Xeon).", "r²SCAN displacements of hydrogen in our DFT code, 3 runs (263 atoms): 245 to 654 s each on 16 vCPUs (AMD EPYC, Intel Xeon)."]}